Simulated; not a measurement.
{"formula": "Sr3AlSb3", "space_group": "Cmce", "property": "point defect", "of": {"defect": "Si on Al's site"}, "method": {"name": "HSE06 supercell at one k-point, with the atoms held where r²SCAN+rVV10 left them after a search in PBEsol, and corrected for its size", "program": "VASP 6.6.1, with our DFT code for the band gap and the permittivities, and pydefect 0.10.1 for the correction", "known_error": "Twenty donors' levels were 0.13 eV from measured ones on average, but the eight deeper than 0.1 eV were 0.3 off and the worst 1.2."}, "notes": ["Charges from +1 to −1 were calculated, in a supercell of 56 atoms whose images lie 10.8 Å apart. There, at one k-point, VASP relaxed seven defect structures with PBEsol, and then, with r²SCAN+rVV10, the best at each charge that the defect held. A relaxation stops, often at its first step in the second functional, once it is predicted to gain under 4 meV more in the first or 8 meV in the second, and that gain is counted. One that runs out of steps may have up to 50 meV left. The size correction (after Kumagai and Oba) uses a static permittivity of 15.0 to 16.7 by axis.", "Only the nearest neighbours are listed, so longer bonds may be left out.", "The remaining notes are on the crystal's structure and ground state.", "Without spin–orbit coupling, a narrow gap in r²SCAN+rVV10 of a compound of Sb, Te, Hg or Tl can be too wide as well as too narrow.", "With spin–orbit coupling a gap in r²SCAN+rVV10 is usually too narrow, so it needn't be nearer the real one than the gap without."], "caution": "The crystal's structure or ground state is in some doubt; see the notes after the results.", "values": {"host_band_gap_eV": 1.02, "stable_charges": [1, 0], "transition_levels": [{"charges": "+1/0", "above_valence_band_eV": 0.95, "below_conduction_band_eV": 0.08}]}, "structure": {"cell": {"a": 20.421, "b": 6.906, "c": 13.524}, "sites": [["Sr", "8f", 0, 0.1888, 0.1466], ["Sr", "16g", 0.1758, 0.1968, 0.8703], ["Al", "8d", 0.4138, 0, 0], ["Sb", "8f", 0, 0.2125, 0.3929], ["Sb", "16g", 0.1605, 0.2115, 0.6223]], "relaxed_in": "r²SCAN+rVV10", "starting_structure": "a calculated one from the Materials Project"}, "ground_state": {"method": "r²SCAN+rVV10", "program": "our DFT code", "energy_above_hull_meV_per_atom": 0, "magnetic_order": "none"}, "notes_on_the_results": {"notes": ["VASP then ran HSE06 on three of the defect's structures and on the perfect cell, with the atoms held. Those are the states that were stable in r²SCAN or might become so, and the hybrid hasn't tested any other charge. The valence-band top is the perfect cell's highest level, moved by r²SCAN's step from its k-point to the true top, and the gap of 1.0 eV is HSE06's by our DFT code. These values leave out spin–orbit coupling, which narrows the ground state's gap by 0.18 eV.", "As the Fermi level rises through the gap, the defect's charge goes from +1 to 0. (+1/0) lies 0.95 eV above the valence-band top and 0.08 eV below the conduction-band bottom. No negative state was found to be stable in the gap (though the crossing (0/−1) lies only 0.11 eV inside the conduction band).", "Counting from the valence-band top, the study from r²SCAN+rVV10's energies, in the same gap, has (+1/0) at 0.83 eV.", "At a charge of +1, it has 4 Sb at 2.60 to 2.64 Å, where Al had 4 Sb at 2.68 to 2.71 Å. At a charge of 0, with one unpaired electron and 55% of the atoms' spin on one Si and three Sb, it has 4 Sb at 2.65 to 2.71 Å, where Al had 4 Sb at 2.68 to 2.71 Å.", "The remaining notes are on the crystal's structure and ground state.", "The ground state's band edges weren't searched for again with spin–orbit coupling, so its gap with that may be too wide."]}, "run_times": {"this_property": ["Our DFT code, r²SCAN single point (28 atoms, 12 k-points): 20 s on 4 vCPUs (Intel Xeon).", "Our DFT code, r²SCAN single point (28 atoms, 48 k-points): 72 s on 16 vCPUs (Intel Xeon).", "Our DFT code, r²SCAN single point with band energies, 3 runs (28 atoms): from 20 s (45 k-points, bands at 4 k-points) to 64 s (45 k-points, bands at 49 k-points) on 16 vCPUs (Intel Xeon), summing to 1.9 min.", "Our DFT code, HSE06 single point (28 atoms, 6 k-points): 78 s on 32 vCPUs (Intel Xeon).", "Our DFT code, r²SCAN DFPT Γ-point phonons, permittivity and Born charges with their ground state (28 atoms, 45 k-points, 128-point k-mesh for the field's response in a reduced basis): 33 min on 32 vCPUs (Intel Xeon).", "pydefect, finite-size charge corrections, 10 runs: 2 to 3 s each on 4 vCPUs (AMD EPYC), summing to 25 s.", "Its runs, timed or not, include those on the perfect crystal, and the semilocal search for the defect's structures."]}}